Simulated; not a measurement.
{"formula": "CaPbCdO2Cl2", "space_group": "Cm", "property": "effective masses", "method": {"name": "r²SCAN without spin–orbit coupling or phonons, as the bare bands' conductivity masses, averaged over each edge's carriers at 300 K", "program": "The DFT code and BoltzTraP2 26.3.1", "known_error": "Without spin–orbit coupling, masses in compounds of Tl, Pb, Bi, Po or At can be far off, and in our tests on two lead chalcogenides were about four times the measured ones or more."}, "notes": ["A carrier's mass is the harmonic mean over directions.", "The distance to the next band is the least at one k-point, among the states within 0.1 eV of the edge.", "Spin–orbit coupling on its heavy atoms can change the masses markedly.", "Coordinates of k are in the reciprocal axes of the conventional cell.", "The remaining notes are on the crystal's structure and ground state.", "The gap in r²SCAN is typically 20 to 30% too narrow, by our tests.", "With spin–orbit coupling a gap in r²SCAN is usually too narrow, so it needn't be nearer the real one than the gap without."], "structure": {"cell": {"a": 12.49, "b": 3.827, "c": 7.249, "beta": 122.68}, "sites": [["Ca", "2a", 0, 0, 0], ["Pb", "2a", 0.4065, 0, 0.5275], ["Cd", "2a", 0.2081, 0, 0.7557], ["O", "2a", 0.0264, 0, 0.7051], ["O", "2a", 0.3951, 0, 0.8266], ["Cl", "2a", 0.627, 0, 0.3803], ["Cl", "2a", 0.7854, 0, 0.0683]], "relaxed_in": "r²SCAN", "starting_structure": "a calculated one from the Open Quantum Materials Database"}, "values": {"electron_mass_mₑ": 1.0, "electron_masses_by_direction_mₑ": {"along b": 0.67, "along a": 0.71, "normal to the ab plane": 12}, "electron_density_of_states_mass_mₑ": 1.8, "effective_density_of_conduction_states_at_300_K_per_cm3": 6.3e+19, "conduction_bottom_at": "zone-boundary point k = (1, 0, −0.5)", "distance_to_the_next_conduction_band_eV": 0.79, "hole_mass_mₑ": 2.0, "hole_masses_by_direction_mₑ": {"at 5° from the normal to the ab plane": 1.1, "along b": 2.3, "at 5° from a": 5.6}, "hole_density_of_states_mass_mₑ": 3.7, "effective_density_of_valence_states_at_300_K_per_cm3": 1.8e+20, "valence_top_at": "zone-boundary point k = (0, 0, 0.5)", "distance_to_the_next_valence_band_eV": 0.69}, "ground_state": {"method": "r²SCAN", "program": "dft", "energy_above_hull_meV_per_atom": 20, "magnetic_order": "none"}, "run_times": {"this_property": ["r²SCAN single point with band energies, 2 runs (7 atoms, 72 k-points): 9 s (bands at 1 k-point) and 33 s (bands at 112 k-points) on 4 vCPUs (Intel Xeon).", "r²SCAN single point with band energies, 4 runs (7 atoms, 72 k-points): from 5 s (bands at 288 k-points) to 18 s (bands at 320 k-points) on 16 vCPUs, summing to 43 s.", "BoltzTraP2, band interpolation and Boltzmann transport (7 atoms, 2 bands, 624 irreducible k-points): 9 s on 4 vCPUs (Intel Xeon).", "Together these used 15 vCPU-minutes."]}}